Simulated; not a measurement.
{"formula": "KZnFeF6", "space_group": "Imma", "property": "magnetic ground state among collinear orders", "method": {"name": "r²SCAN+U (U = 2.5 eV on Fe)", "program": "dft", "known_error": "On oxides and halides with a U in our tests, it told rightly whether a magnet has a net moment or is an antiferromagnet in 158 of 184, missed measured ordered moments by 0.3 μB on average, and gave an order to 10 of 11 that really have none. Its competing phases and elements may have used any of our builds. Put on one zero, their energies agreed within 0.13 meV per atom in nine of ten, but about one magnetic run in fifty ended in another state."}, "notes": ["The moments are spins alone, and a site's is that within a sphere whose radius is about 0.4 of its atom's shortest bond.", "A label such as F3 counts that element's sites, in the structure's order.", "In our tests on five chlorides and bromides, the gap in r²SCAN with a U was up to 1.5 eV too narrow. We have tested no fluoride, whose gap may be several eV too narrow."], "caution": "Some of these results are doubtful; see the notes after them.", "structure": {"cell": {"a": 7.133, "b": 7.406, "c": 10.48}, "sites": [["K", "4e", 0, 0.25, 0.5815], ["Zn", "4c", 0.25, 0.25, 0.25], ["Fe", "4a", 0, 0, 0], ["F", "4e", 0, 0.25, 0.3258], ["F", "4e", 0, 0.25, 0.9408], ["F", "16j", 0.196, 0.0487, 0.121]], "relaxed_in": "r²SCAN+U (U = 2.5 eV on Fe)", "starting_structure": "a guess, made by putting other elements into a known structure and scaling its cell"}, "values": {"magnetic_order": "antiferromagnetic", "kind_of_order_is_decided_in_this_method": true, "net_moment_μB_per_formula_unit": 0.0, "site_moments_μB": {"Fe": [4.07, -4.07], "F3": [0.09, -0.09]}, "list_of_orders": [{"order": "the ground state's order (spins opposed in all of the Fe–Fe pairs at 3.70 Å, all at 6.34 Å and none at 7.14 Å)", "energy_meV_per_magnetic_atom": -36}, {"order": "spins opposed in all of the Fe–Fe pairs at 3.70 Å, half at 6.34 Å and all at 7.14 Å", "energy_meV_per_magnetic_atom": -36}, {"order": "spins opposed in all of the Fe–Fe pairs at 3.70 Å, none at 6.34 Å and none at 7.14 Å", "energy_meV_per_magnetic_atom": -35}, {"order": "spins opposed in half of the Fe–Fe pairs at 3.70 Å, half at 6.34 Å and none at 7.14 Å", "energy_meV_per_magnetic_atom": -18.5}, {"order": "parallel spins", "energy_meV_per_magnetic_atom": 0}]}, "ground_state": {"method": "r²SCAN+U", "program": "dft", "energy_above_hull_meV_per_atom": 35}, "notes_on_the_results": {"notes": ["By their coarse meshes of k-points, the list's energies can be several meV off.", "Spins are opposed in all of the Fe–Fe pairs at 3.70 Å. The spins form alternating (011) layers, 3.0 Å apart. The pairs that F bridges at over 140° are Fe–F–Fe at 3.70 Å (143°), all opposed.", "This is the lowest state found from 11 collinear starts. The list's distances and energies, per Fe, are from rougher runs with fewer k-points, on the structure relaxed from parallel spins. With the two compared states relaxed and with the full k-points, this state lies 38 meV per Fe below parallel spins. The list leaves out further states, from −18.5 up."]}}